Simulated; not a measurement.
{"formula": "Ti2Zn2C", "space_group": "R-3m", "property": "plasma frequency and Fermi velocity", "method": {"name": "r²SCAN", "program": "The DFT code and BoltzTraP2 26.3.1", "known_error": "In our tests on 28 metals, its plasma frequencies missed the measured ones by 13% in the median and were mostly too high, most of all in the magnets Fe and FeSn, at 1.7 and 2.6 times the measured."}, "notes": ["BoltzTraP2 interpolated the bands from 765 irreducible k-points. The sums over the Fermi surface are at 300 K, without spin–orbit coupling. The plasma frequency is Drude's, unscreened. All electrons are taken to have one mean free path λ, which isn't calculated. Correlations that make electrons heavier are left out."], "structure": {"cell": {"a": 3.017, "c": 26.622}, "sites": [["Ti", "6c", 0, 0, 0.3766], ["Zn", "6c", 0, 0, 0.1277], ["C", "3a", 0, 0, 0]], "relaxed_in": "r²SCAN", "starting_structure": "a calculated one from the Alexandria database"}, "values": {"plasma_frequency_eV": 3.28, "rms_fermi_velocity_1e5_m_per_s": 3.85, "resistivity_times_mean_free_path_1e-16_ohm_m2": 18.8, "lowest_plasma_frequency_eV": 2.46, "highest_plasma_frequency_eV": 3.62, "resistivity_times_mean_free_path_along_best_axis_1e-16_ohm_m2": 16.1, "resistivity_times_mean_free_path_along_worst_axis_1e-16_ohm_m2": 28.6}, "ground_state": {"method": "r²SCAN", "program": "dft", "energy_above_hull_meV_per_atom": 109, "magnetic_order": "none"}, "notes_on_the_results": {"notes": ["The plasma frequency is 3.62 eV in the ab plane and 2.46 along c, with a root mean square of 3.28. On their own k-mesh, these sums have 0.39 states per eV and atom at the Fermi level.", "The resistivity times λ is 16.1 × 10⁻¹⁶ Ω m² in the ab plane and 28.6 along c, with a harmonic mean of 18.8."]}, "run_times": {"this_property": ["r²SCAN single point with band energies, 4 runs (5 atoms, 784 k-points): from 13 s (bands at 111 k-points) to 24 s (bands at 320 k-points) on 4 vCPUs (Intel Xeon), summing to 79 s.", "r²SCAN single point with band energies (5 atoms, 784 k-points, bands at 765 k-points): 6 s on 16 vCPUs (AMD EPYC).", "BoltzTraP2, band interpolation and Boltzmann transport, 3 runs (5 atoms): from 3 s (3 bands, 111 irreducible k-points) to 5 s (4 bands, 765 irreducible k-points) on 4 vCPUs (AMD EPYC), summing to 13 s.", "Together these used 7.7 vCPU-minutes."]}}